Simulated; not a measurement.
{"formula": "CsBr", "space_group": "Pm-3m", "property": "sound speeds, the Debye temperature, and rough estimates of the thermal conductivity", "method": {"name": "Christoffel's equation for sound, starting from the crystal as relaxed in BLYP", "program": "dft", "run_in": "BLYP", "by_quantity": ["Debye temperature, longitudinal speed of sound, transverse speed of sound: BLYP, from the elastic constants"], "in_general": "The elastic constants, from strained cells in the ground state's own method, give the speeds and the Debye temperature. Cahill's model gives the conductivity of a glass, and Slack's formula a rough one for the crystal, with no scattering calculated and the anharmonicity guessed from Poisson's ratio. In our test on 51 measured crystals, with r²SCAN's elastic constants, Slack's was typically off by a factor of 2.6, either way. The ground state's own program gives the stresses. Our own scripts fit the elastic constants to them, and apply the published formulas."}, "values": {"longitudinal_sound_speed_of_a_polycrystal_in_km/s": 2.05, "shear_sound_speed_of_a_polycrystal_in_km/s": 1.08, "Debye_mean_of_the_sound_speeds_in_km/s": 1.14, "highest_sound_speed_in_any_direction_in_km/s": 2.49, "lowest_sound_speed_in_any_direction_in_km/s": 0.79, "acoustic_impedance_of_a_polycrystal_in_MRayl": 7.8, "Debye_temperature_from_the_elastic_constants_in_K": 95, "least_lattice_thermal_conductivity_at_300_K_by_Cahill's_model_in_W/(m_K)": 0.18, "lattice_thermal_conductivity_at_300_K_by_Slack's_formula_in_W/(m_K)": 0.6}, "structure": {"cell": {"a": 4.518}, "sites": [["Cs", "1a", 0, 0, 0], ["Br", "1b", 0.5, 0.5, 0.5]], "relaxed_in": "BLYP", "starting_structure": "a measured one from the Crystallography Open Database"}, "notes_on_the_results": {"notes": ["Sound, from the elastic constants by the DFT code's BLYP: in a polycrystal 2.05 km/s lengthwise and 1.08 in shear, from a bulk modulus of 10.1 GPa, a shear modulus of 4.5 GPa and a density of 3.83 g/cm³. Its acoustic impedance is 7.8 MRayl.", "The three waves' speeds in km/s are 2.49, 0.79 and 0.79 along a. Over all directions they range from 0.79 to 2.49.", "Debye temperature: 95 K, from a mean speed of 1.14 km/s, which is over the single crystal's directions and weights the slowest waves most.", "Cahill's model gives 0.18 W/(m K) at 300 K for the conductivity that its lattice would have as a glass, which is roughly the least that it could have.", "Slack's formula gives 0.65 W/(m K) at 300 K, for 2 atoms in the primitive cell and a Grüneisen parameter of 1.81, which is only guessed from Poisson's ratio, 0.31. No scattering of phonons was calculated."]}, "run_times": {"this_calculation": ["BLYP relaxation in a fixed cell for the elastic constants, 2 runs (2 atoms, 256 k-points, 1 step): 2 s each on 4 vCPUs (Intel Xeon)."]}}